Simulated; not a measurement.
{"molecule": "TiCl4", "what": "How titanium tetrachloride ionises, takes up an electron and breaks into ions, in the gas", "formula": "Cl4Ti", "about": "Each species is calculated as one molecule in vacuum, in its lowest form found. Molecules are chosen to fill series, and some have never been made.", "series": ["The ions of MCl4, in the gas", "The ions of TiCl3X, in the gas", "The ions of TiX4, in the gas", "The ions of TiCp₄₋ₙClₙ, in the gas", "The ions of TiH₄₋ₙClₙ, in the gas", "The ions of TiMe₄₋ₙClₙ, in the gas", "The ions of TiEt₄₋ₙClₙ, in the gas", "The ions of Ti(CF3)₄₋ₙClₙ, in the gas", "The ions of Ti(vinyl)₄₋ₙClₙ, in the gas", "The ions of Ti(SiH3)₄₋ₙClₙ, in the gas", "The ions of TiF₄₋ₙClₙ, in the gas", "The ions of TiClₙ, in the gas", "The ions of TiCl₄₋ₙBrₙ, in the gas", "The ions of TiCl₄₋ₙIₙ, in the gas", "The ions of TiCl₄₋ₙ(NCO)ₙ, in the gas", "The ions of TiCl₄₋ₙ(NH2)ₙ, in the gas", "The ions of TiCl₄₋ₙ(NHMe)ₙ, in the gas", "The ions of TiCl₄₋ₙ(NMe2)ₙ, in the gas", "The ions of TiCl₄₋ₙ(NEtMe)ₙ, in the gas", "The ions of TiCl₄₋ₙ(NEt2)ₙ, in the gas", "The ions of TiCl₄₋ₙ(OH)ₙ, in the gas", "The ions of TiCl₄₋ₙ(OMe)ₙ, in the gas", "The ions of TiCl₄₋ₙ(OEt)ₙ, in the gas", "The ions of TiCl₄₋ₙ(OiPr)ₙ, in the gas", "The ions of TiCl₄₋ₙ(OtBu)ₙ, in the gas", "The ions of TiCl₄₋ₙ(SMe)ₙ, in the gas", "Ions by the loss of Cl from MCl4, in the gas", "Ions by the loss of Cl from TiCl3X, in the gas", "Ions by the loss of X from TiCl3X, in the gas", "Ions by the loss of X from TiX4, in the gas", "Ions by the loss of Cl from TiCp₄₋ₙClₙ, in the gas", "Ions by the loss of Cl from TiH₄₋ₙClₙ, in the gas", "Ions by the loss of Cl from TiF₄₋ₙClₙ, in the gas", "Ions by the loss of Cl from TiClₙ, in the gas", "Ions by the loss of Cl from TiCl₄₋ₙBrₙ, in the gas", "Ions by the loss of Cl from TiCl₄₋ₙ(NH2)ₙ, in the gas", "Ions by the loss of Cl from TiCl₄₋ₙ(NMe2)ₙ, in the gas", "Ions by the loss of Cl from TiCl₄₋ₙ(OH)ₙ, in the gas", "Ions by the loss of Cl from TiCl₄₋ₙ(OMe)ₙ, in the gas"], "method": {"program": "PySCF 2.15.1, with density fitting. Our own code converges most of its orbitals, by direct minimisation, moves the atoms, and does some of its sums in a faster order.", "structures": "Relaxed in ωB97X-D3(BJ) and def2-TZVP (def2-SVP on C and H past 12 atoms), with core potentials beyond Kr, and with diffuse s and p functions for an anion. Differences of its forces gave the harmonic vibrations. Hirshfeld's charges and spins rest on spherical, spin-restricted Hartree–Fock atoms in their ground configurations, with fractional fillings.", "search": "A neutral's shapes, conformers and spins were searched with the learned potential OrbMol-v2, and then with DFT. Each ion was relaxed in its likely spins, first in def2-SVP, from the neutral's structure, from forms that the potential proposed and, with up to 8 atoms, from stretched and bent ones. It's the lowest form that any start reached, even if its bonds changed. Other isomers weren't searched for, and may lie lower.", "energies": "Differences of single points on those structures, with all electrons and scalar relativity (X2C), in x2c-TZVPPall with diffuse s, p and d functions (on H, x2c-TZVPall with a diffuse s). Each electronic state is the lowest found in ωB97X-D3(BJ), and the other methods start from it. Open shells are unrestricted, and so is a singlet where that was found to lower it. The main method is ωB97M-V, whose VV10 term is added after convergence, and B2GP-PLYP is a double hybrid. Each species has the spin that is lowest in ωB97M-V, unless all three other functionals put another lower. PBE0, and r²SCAN more so, tend to spread a hole or an extra electron too widely, which makes such ions too stable. An anion counts only if it holds its electron, in ωB97M-V and at its own structure, since the energy of one that doesn't depends on the basis.", "CCSD(T)": "On BHandHLYP's determinant of the same state, in x2c-QZVPPall with diffuse s to f functions (on H, x2c-TZVPPall with diffuse s and p). The empty orbitals are cut to the natural ones with fillings over about 10⁻⁴, and MP2 adds the rest. The valence is correlated, with the outer core of groups 1 to 12 and the filled d shell of groups 13 and 14. It isn't extrapolated to a complete basis.", "shared_terms": "Every method's value includes the same spin–orbit shift, from two-component X2C with Boettger's screening, in a split-valence basis, with 30% exact and 70% non-collinear Slater exchange, whose spin part is scaled where a transition metal's spin would otherwise change. In tests that scaling itself lowered a state by up to 0.14 eV (2% of an ionisation energy), and which states had it isn't recorded. The shift can also miss much of a degenerate level's lowering, which matters most in small radicals of heavy metals. Adiabatic values and thresholds are for 0 K, with the same unscaled zero-point energies. Vertical ones have none. An affinity is positive where the anion lies below the neutral.", "neutrals_whose_search_was_refined_in_PBE0-D3(BJ)_in_dft": ["TiCl4", "TiCl3"]}, "checks_against_measurements": ["On 24 measured vertical ionisation energies of transition metals' compounds (d⁰ and d¹⁰ halides and oxides, metallocenes and two carbonyls), ωB97M-V is off by a mean of 0.22 eV (2.3%), which passes the limit of 5% that was set beforehand, as do its trends. Its mean signed error is -0.7%, and its largest is 0.64 eV. Its differences between related molecules are 32% off, and 27 of the 30 that are clearly not zero have the right sign. The other methods' mean errors are PBE0-D3(BJ) 3.5% on 24, r²SCAN-D4 4.2% on 24, B2GP-PLYP-D3(BJ) 4.2% on 24, CCSD(T) 1.6% on 16.", "On 23 measured adiabatic ionisation energies of transition metals' compounds (small oxides, carbonyls, Cp compounds and three monofluorides), ωB97M-V is off by a mean of 0.22 eV (2.9%), which passes the limit of 5% that was set beforehand, as do its trends. It had no case like this one, so this counts as unchecked.", "On 36 measured adiabatic electron affinities of transition metals' compounds (mostly oxides and carbonyls, with only two halides), ωB97M-V is off by a mean of 0.20 eV (9.8%), which passes the limit of 12% that was set beforehand, as do its trends. It had no case like this one, so this counts as unchecked.", "On 14 measured vertical detachment energies (two thirds of them of metal halides' closed-shell anions), ωB97M-V is off by a mean of 0.13 eV (2.7%), but that is too few to judge. It gave no value for 1 more. Its mean signed error is -2.0%, and its largest is 0.22 eV. Its differences between related molecules are 17% off, and 5 of the 5 that are clearly not zero have the right sign. The other methods' mean errors are PBE0-D3(BJ) 11.1% on 14, r²SCAN-D4 15.0% on 14, B2GP-PLYP-D3(BJ) 5.4% on 14, CCSD(T) 1.2% on 14.", "On 16 measured thresholds of dissociative ionisation (of halomethanes, three hydrides and three carbonyls), ωB97M-V is off by a mean of 0.25 eV (2.1%), which passes the limit of 3% that was set beforehand, as do its trends. It had no case like this one, so this counts as unchecked.", "Vertical affinities and the other thresholds have no check of their own."], "check_of_the_search": "120 of these molecules, of up to 25 atoms, were drawn at random and calculated again from other starts, with twice the search. Of 63 main-group ones, 59 kept their ionisation energies and adiabatic affinity within 0.05 eV (about 0.5% of an ionisation energy), and in 1 a value changed by over 0.2 eV or only one search found the ion. Of 57 with a transition metal, 54 kept their ionisation energies and adiabatic affinity within 0.05 eV (about 0.5% of an ionisation energy), and in none a value changed by over 0.2 eV or only one search found the ion.", "check_in_a_second_code": "Psi4 1.11 repeated ωB97M-V's single points for 56 small molecules drawn at random, from its own first guess and with no search for the electronic state. Of 99 adiabatic ionisation energies and affinities, 88 agree within 0.02 eV (about 0.2% of an ionisation energy, or 1% of an affinity), and 9 differ by over 0.1 eV. In 8 of those Psi4's total energies are the higher, as they would be if it stopped in a higher state. The median difference is 0.3 meV. ", "doubts": ["Some of these results are doubtful; see the notes after them."], "ionisation": {"vertical_ionisation_energy": {"eV": {"ωB97M-V": 11.83, "PBE0-D3(BJ)": 11.47, "r²SCAN-D4": 11.17, "B2GP-PLYP-D3(BJ)": 11.67, "CCSD(T)": 11.81}, "agreement": "They agree on its sign, and span 0.66 eV (6% of ωB97M-V's).", "of_which_eV": {"spin–orbit": -0.02}}, "adiabatic_ionisation_energy": {"eV": {"ωB97M-V": 11.32, "PBE0-D3(BJ)": 11.15, "r²SCAN-D4": 11.11, "B2GP-PLYP-D3(BJ)": 11.29, "CCSD(T)": 11.39}, "agreement": "They agree on its sign, and span 0.28 eV (2% of ωB97M-V's).", "of_which_eV": {"zero-point": -0.01, "spin–orbit": 0.0}}, "the_ion's_relaxation_from_the_neutral's_structure_in_ωB97M-V_eV": -0.53, "the_orbital_that_is_emptied_in_ωB97M-V": {"percent_on": {"Cl 3p": 100}, "rms_radius_Å": 2.3, "without_that_electron_it_is_a": "doublet"}}, "attachment": {"vertical_electron_affinity": {"eV": {"ωB97M-V": 2.5, "PBE0-D3(BJ)": 2.29, "r²SCAN-D4": 1.89, "B2GP-PLYP-D3(BJ)": 2.07, "CCSD(T)": 2.2}, "agreement": "They agree on its sign, and span 0.61 eV (24% of ωB97M-V's).", "of_which_eV": {"spin–orbit": 0.0}}, "adiabatic_electron_affinity": {"eV": {"ωB97M-V": 3.11, "PBE0-D3(BJ)": 2.84, "r²SCAN-D4": 2.45, "B2GP-PLYP-D3(BJ)": 2.64, "CCSD(T)": 2.73}, "agreement": "They agree on its sign, and span 0.66 eV (21% of ωB97M-V's).", "of_which_eV": {"zero-point": 0.04, "spin–orbit": 0.0}}, "anion's_vertical_detachment_energy": {"eV": {"ωB97M-V": 3.56, "PBE0-D3(BJ)": 3.28, "r²SCAN-D4": 2.78, "B2GP-PLYP-D3(BJ)": 3.03, "CCSD(T)": 3.16}, "agreement": "They agree on its sign, and span 0.78 eV (22% of ωB97M-V's).", "of_which_eV": {"spin–orbit": 0.0}}, "the_ion's_relaxation_from_the_neutral's_structure_in_ωB97M-V_eV": -0.57, "the_extra_electron's_orbital_in_the_relaxed_anion_in_ωB97M-V": {"percent_on": {"Ti 3d": 72, "Cl 3p": 19, "beyond the free atoms' filled and partly filled shells": 9}, "rms_radius_Å": 1.3, "without_that_electron_it_is_a": "singlet"}}, "breaking": {"a_threshold_is": "The least energy that an electron has to bring, for two parts at rest in their lowest forms. An ion can appear later than that, since no barrier or rate of breaking is calculated, and attachment happens only at the molecule's resonances, which aren't calculated either. A negative threshold means that the step gives out energy. To break a bond into neutrals or an ion pair, an electron usually has to excite the molecule first, which can take several eV more than the energy given. Only the breaks that are listed were calculated, and another, such as one within a ligand or the loss of H2 or HX, may need less.", "breaks": [{"parts": [{"species": "TiCl3", "name": "titanium trichloride", "spins": {"TiCl3": "doublet", "TiCl3⁺": "singlet", "TiCl3⁻": "triplet"}, "in_ωB97M-V_eV": {"adiabatic ionisation energy": 9.18, "adiabatic electron affinity": 2.18}}, {"species": "Cl", "name": "chlorine atom", "spins": {"Cl": "doublet", "Cl⁺": "triplet", "Cl⁻": "singlet"}, "in_ωB97M-V_eV": {"adiabatic ionisation energy": 12.99, "adiabatic electron affinity": 3.59}}], "thresholds": [{"bond dissociation energy at 0 K": "TiCl4 → TiCl3 + Cl", "eV": {"ωB97M-V": 3.61, "PBE0-D3(BJ)": 3.79, "r²SCAN-D4": 4.15, "B2GP-PLYP-D3(BJ)": 4.01, "CCSD(T)": 3.96}, "agreement": "They agree on its sign, and span 0.54 eV (15% of ωB97M-V's).", "of_which_eV": {"zero-point": -0.06, "spin–orbit": -0.04}}, {"dissociative ionisation": "e⁻ + TiCl4 → TiCl3⁺ + Cl + 2 e⁻", "eV": {"ωB97M-V": 12.79, "PBE0-D3(BJ)": 12.77, "r²SCAN-D4": 12.82, "B2GP-PLYP-D3(BJ)": 12.77, "CCSD(T)": 12.82}, "agreement": "They agree on its sign, and span 0.05 eV (0% of ωB97M-V's).", "of_which_eV": {"zero-point": -0.04, "spin–orbit": -0.04}, "dissociation_energy_of_TiCl4⁺_into_these_in_ωB97M-V_eV": 1.47}, {"dissociative ionisation": "e⁻ + TiCl4 → TiCl3 + Cl⁺ + 2 e⁻", "eV": {"ωB97M-V": 16.6, "PBE0-D3(BJ)": 16.77, "r²SCAN-D4": 17.18, "B2GP-PLYP-D3(BJ)": 16.9, "CCSD(T)": 16.86}, "agreement": "They agree on its sign, and span 0.58 eV (3% of ωB97M-V's).", "of_which_eV": {"zero-point": -0.06, "spin–orbit": -0.01}, "dissociation_energy_of_TiCl4⁺_into_these_in_ωB97M-V_eV": 5.28}, {"dissociative attachment": "e⁻ + TiCl4 → TiCl3⁻ + Cl", "eV": {"ωB97M-V": 1.43, "PBE0-D3(BJ)": 1.76, "r²SCAN-D4": 2.32, "B2GP-PLYP-D3(BJ)": 2.01, "CCSD(T)": 2.0}, "agreement": "They agree on its sign, and span 0.89 eV (62% of ωB97M-V's).", "of_which_eV": {"zero-point": -0.08, "spin–orbit": -0.04}, "dissociation_energy_of_TiCl4⁻_into_these_in_ωB97M-V_eV": 4.54}, {"dissociative attachment": "e⁻ + TiCl4 → TiCl3 + Cl⁻", "eV": {"ωB97M-V": 0.03, "PBE0-D3(BJ)": 0.27, "r²SCAN-D4": 0.58, "B2GP-PLYP-D3(BJ)": 0.51, "CCSD(T)": 0.44}, "agreement": "They leave its sign open, as one is within 0.05 eV of zero, and span 0.55 eV.", "of_which_eV": {"zero-point": -0.06, "spin–orbit": 0.0}, "dissociation_energy_of_TiCl4⁻_into_these_in_ωB97M-V_eV": 3.13}, {"ion pair": "e⁻ + TiCl4 → TiCl3⁺ + Cl⁻ + e⁻", "eV": {"ωB97M-V": 9.2, "PBE0-D3(BJ)": 9.25, "r²SCAN-D4": 9.25, "B2GP-PLYP-D3(BJ)": 9.26, "CCSD(T)": 9.3}, "agreement": "They agree on its sign, and span 0.10 eV (1% of ωB97M-V's).", "of_which_eV": {"zero-point": -0.04, "spin–orbit": 0.0}}]}], "notes": ["In ωB97M-V the lowest dissociative ionisation here is e⁻ + TiCl4 → TiCl3⁺ + Cl + 2 e⁻, at 12.79 eV. It's the lowest in the other methods too.", "In ωB97M-V the lowest dissociative attachment here is e⁻ + TiCl4 → TiCl3 + Cl⁻, at 0.03 eV. It's the lowest in the other methods too."]}, "structures": [{"species": "TiCl4", "spin": "singlet", "in_ωB97X-D3(BJ)": {"parts": [{"part": "Ti", "count": 1, "Hirshfeld_charge_e": 0.42}, {"part": "Cl", "count": 4, "distances_Å": {"Ti–Cl": 2.156}, "Hirshfeld_charge_e": -0.1}], "angles_degrees": {"Cl–Ti–Cl": [109, 110]}, "zero_point_energy_eV": 0.162, "harmonic_wavenumbers_cm⁻¹": "115 116 137 137 138 408 523 523 523", "atoms_Å": "Ti 0.000 0.000 0.000; Cl 1.556 -1.169 -0.929; Cl 0.656 2.044 0.198; Cl -0.436 -0.807 1.951; Cl -1.777 -0.069 -1.220"}}, {"species": "TiCl4⁺", "spin": "doublet", "⟨S²⟩_in_ωB97M-V": 0.76, "starts_relaxed": {"by the learned potential": 20, "by DFT": 8}, "in_ωB97X-D3(BJ)": {"parts": [{"part": "Ti", "count": 1, "Hirshfeld_charge_e": 0.57, "Hirshfeld_spin": -0.03}, {"part": "Cl", "count": 2, "distances_Å": {"Ti–Cl": 2.1}, "Hirshfeld_charge_e": 0.05, "Hirshfeld_spin": 0.01}, {"part": "Cl", "count": 2, "distances_Å": {"Ti–Cl": 2.239}, "Hirshfeld_charge_e": 0.17, "Hirshfeld_spin": 0.51}], "angles_degrees": {"Cl–Ti–Cl": [73, 115, 116]}, "zero_point_energy_eV": 0.154, "harmonic_wavenumbers_cm⁻¹": "84 88 106 119 195 321 406 564 594", "atoms_Å": "Ti 0.000 0.000 0.000; Cl 1.468 -1.097 -1.026; Cl 0.105 2.223 -0.244; Cl -0.407 -0.689 1.942; Cl -1.783 0.615 -1.206"}}, {"species": "TiCl4⁻", "spin": "doublet", "⟨S²⟩_in_ωB97M-V": 0.75, "starts_relaxed": {"by the learned potential": 20, "by DFT": 8}, "in_ωB97X-D3(BJ)": {"parts": [{"part": "Ti", "count": 1, "Hirshfeld_charge_e": 0.26, "Hirshfeld_spin": 0.89}, {"part": "Cl", "count": 4, "distances_Å": {"Ti–Cl": 2.28}, "Hirshfeld_charge_e": -0.31, "Hirshfeld_spin": 0.03}], "angles_degrees": {"Cl–Ti–Cl": [105, 106, 111, 112]}, "zero_point_energy_eV": 0.127, "harmonic_wavenumbers_cm⁻¹": "41 97 107 108 124 331 399 400 435", "atoms_Å": "Ti 0.000 0.000 0.000; Cl 1.599 -1.116 -1.181; Cl 0.610 2.196 -0.067; Cl -0.127 -0.758 2.146; Cl -2.078 -0.324 -0.881"}}], "notes_on_the_results": {"doubts": ["ωB97M-V is 0.57 eV from CCSD(T) for e⁻ + TiCl4 → TiCl3⁻ + Cl (and over 0.35 eV for the adiabatic electron affinity, the anion's vertical detachment energy and 2 more thresholds), so the main value is unsure.", "CCSD(T) is unsure, since its triples move it by 1.02 eV for e⁻ + TiCl4 → TiCl3⁻ + Cl (and over 0.6 eV for the vertical electron affinity, the adiabatic electron affinity, the anion's vertical detachment energy and 3 more thresholds)."]}, "run_times": ["ωB97X-D3(BJ) relaxations of a neutral species, with its vibrations, and its single points in four functionals and with spin–orbit coupling, and its ions at that structure, its Hartree–Fock orbitals and its dipole in small fields, in PySCF, 3 runs (1 to 5 atoms): 20 to 949 s each on 4 vCPUs (AMD EPYC).", "CCSD(T) in a quadruple-zeta basis, in PySCF, 12 runs (4 to 5 atoms): 82 to 2,077 s each on 16 vCPUs (AMD EPYC, Intel Xeon).", "search over the ions' shapes, conformers and spins, with the learned potential OrbMol-v2, 2 runs (4 to 5 atoms): 18 to 21 s each on 4 vCPUs (AMD EPYC).", "ωB97X-D3(BJ) relaxations of a cation, with its vibrations, and its single points in four functionals and with spin–orbit coupling, in PySCF, 3 runs (1 to 5 atoms): 14 to 851 s each on 4 vCPUs (AMD EPYC).", "ωB97X-D3(BJ) relaxations of an anion, with its vibrations, and its single points in four functionals and with spin–orbit coupling, in PySCF, 3 runs (1 to 5 atoms): 13 to 838 s each on 4 vCPUs (AMD EPYC).", "CCSD(T) in a quadruple-zeta basis, in PySCF, 3 runs (1 atoms): 6 to 10 s each on 4 vCPUs (AMD EPYC)."]}